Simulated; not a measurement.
{"formula": "IrO2", "space_group": "P4_2/mnm", "property": "relaxed structure and ground state", "method": {"name": "SCAN", "program": "VASP 6.6.1", "in_general": "The crystal is relaxed with density functional theory in VASP, a plane-wave PAW code, using SCAN, a meta-GGA functional, with spin. DFT starts from a learned potential's guess (PET-MAD or PET-OMat) where that lies near the starting structure, and from the starting structure too where the guess goes far. A few collinear magnetic orders are tried wherever a moment survives, and the relaxation keeps the starting symmetry unless such an order lowers it. All this is at 0 K, for perfectly ordered crystals, without zero-point energy, spin–orbit coupling, a Hubbard U or long-range dispersion forces. VASP gives the energies, forces and stresses, and our own optimiser moves the atoms and the cell, with the stress corrected for the finite cutoff.", "caveats": ["The ground state's runs didn't search the filling of the open d or f shell, so a state of lower energy, perhaps with a gap, may have been missed."]}, "structure": {"cell": {"a": 4.479, "c": 3.156}, "sites": [["Ir", "2a", 0, 0, 0], ["O", "4f", 0.3078, 0.3078, 0]], "relaxed_in": "SCAN", "starting_structure": "a measured one from the Crystallography Open Database", "before_relaxation": {"space_group": "P4_2/mnm", "cell": {"a": 4.505, "c": 3.159}, "sites": [["Ir", "2a", 0, 0, 0], ["O", "4f", 0.3077, 0.3077, 0]]}}, "values": {"volume_Å3_per_atom": 10.55, "density_g_per_cm3": 11.76, "formation_energy_eV_per_atom": -0.972, "band_gap_eV": 0.0, "magnetic_order": "antiferromagnetic", "net_spin_moment_μB_per_formula_unit": 0.0, "largest_atomic_spin_moment_μB": 0.23}, "measured": ["Measured at an unlisted temperature: a = 4.505 Å and c = 3.159 Å (Bolzan et al., Acta Crystallographica B, 1997; COD 2101854). The relaxed volume is 1.2% smaller. In the measured cell, the relaxed fractional coordinates put every atom within 0.01 Å of its measured place."], "notes_on_the_results": {"notes": ["Relaxed IrO₂: space group P4_2/mnm, 6 atoms in the primitive cell, 10.55 Å³ per atom, 11.76 g/cm³", "Neighbours: Ir has 6 O (2 at 1.95 and 4 at 1.99 Å) [IrO₆ octahedron, angles 75 to 105°]. O has 3 Ir (1 at 1.95 and 2 at 1.99 Å). The shortest Ir–Ir distance is 3.16 Å.", "Formation energy: −0.972 eV per atom, from fcc Ir (space group Fm-3m) and O₂ molecules.", "Magnetism: antiferromagnetic, with no net moment. Spins are parallel out to 3.16 Å, and opposed in half of the Ir–Ir pairs at 3.54 Å and in half at 4.48 Å. The spins form (100) layers 2.2 Å apart, two up and two down. The moments within atomic spheres, whose radii are about 0.4 of each atom's shortest bond and so grow with it, are Ir ±0.23; O ±0.12 and ±0.05 μB.", "This is the lowest state found from nine collinear starts. On the structure relaxed from parallel spins, rougher runs with fewer k-points give the states these energies in meV per Ir, by the share of Ir–Ir pairs that are opposed: this order (none at 3.16 Å and half at 3.54 Å), −8.7; all at 3.16 Å and half at 3.54 Å, −0.7; parallel, 0; no moments, +3.1. With each relaxed and with the full k-points, this state lies 5.7 meV per Ir below the state without moments.", "This order strains the crystal by up to 0.5% and shifts atoms by up to 0.02 Å, which is averaged out in the structure above.", "Band gap (SCAN): none, so it is a metal. The density of states at the Fermi level, averaged over about 0.1 eV, is 0.34 per eV per atom."]}, "run_times": {"this_calculation": ["VASP, SCAN single point, 17 runs: from 32 s (6 atoms, 200 k-points, light settings) to 23 min (6 atoms, 1,024 k-points, spin-polarised) on 4 vCPUs (AMD EPYC), summing to 80 min.", "VASP, SCAN single point (24 atoms, 54 k-points, spin-polarised, light settings): 11 min on 16 vCPUs (Intel Xeon).", "The learned potential PET-OMat, finite-difference Hessian to precondition DFT's relaxation, 10 runs: from 8 s (6 atoms) to 15 s (12 atoms) on 4 vCPUs (AMD EPYC), summing to 1.9 min.", "VASP, SCAN relaxation, 10 runs: from 4.5 min (12 atoms, 150 k-points, spin-polarised, 3 steps) to 23 min (12 atoms, 512 k-points, spin-polarised, 3 steps) on 16 vCPUs, summing to 1.8 h.", "VASP, SCAN single point with band energies (12 atoms, 512 k-points, bands at 179 k-points, spin-polarised): 12 min on 16 vCPUs (Intel Xeon).", "Together these used 40 vCPU-hours."]}}